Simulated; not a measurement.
{"formula": "BiCu2AlSe4", "space_group": "I-42m", "property": "Bader charges", "method": {"name": "r²SCAN+rVV10, with Bader's analysis of the density", "program": "our DFT code", "known_error": "In our tests on over 100 crystals, our DFT code's and VASP's mean charges of an element differed by 0.01 e in the median, and by about 0.3 e at most, in perchlorates, where our DFT code's match a calculation with all the electrons."}, "notes": ["A Bader charge is not an oxidation state: in a salt it's usually smaller, and in an alloy it also counts how the atoms share the space.", "Our own script averages the atoms' charges, and gives any maximum of the density on a bond between two like atoms of a non-metal or metalloid to those atoms.", "The values leave out spin–orbit coupling.", "The remaining notes are on the crystal's structure and ground state.", "The ground state's two gaps alone don't show whether spin–orbit coupling has inverted the bands.", "r²SCAN+rVV10 puts Cu's and Ag's filled d levels too high, so such a compound's gap is typically 0.6 to 1.1 eV too narrow, and can close.", "With spin–orbit coupling a gap in r²SCAN+rVV10 is usually too narrow, unless the bands are inverted, so it needn't be nearer the real one than the gap without."], "values": {"mean_charges_e": {"Bi": 1.08, "Cu": 0.42, "Al": 2.2, "Se": -1.03}, "mean_basin_volumes_Å3": {"Bi": 28.7, "Cu": 15.6, "Al": 6.5, "Se": 31.7}}, "structure": {"cell": {"a": 5.896, "c": 11.106}, "sites": [["Bi", "2a", 0, 0, 0], ["Cu", "4d", 0, 0.5, 0.25], ["Al", "2b", 0, 0, 0.5], ["Se", "8i", 0.2176, 0.2176, 0.359]], "relaxed_in": "r²SCAN+rVV10", "starting_structure": "a calculated one from the Alexandria database"}, "ground_state": {"method": "r²SCAN+rVV10", "program": "our DFT code", "energy_above_hull_meV_per_atom": 87, "magnetic_order": "none"}, "run_times": {"this_property": ["Our DFT code, r²SCAN+rVV10 single point with Bader charges (8 atoms, 200 k-points): 32 s on 4 vCPUs (AMD EPYC)."]}}